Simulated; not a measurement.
{"formula": "RbFe2Te3", "space_group": "Cmcm", "property": "band gap", "method": {"name": "HSE06, without phonons or spin–orbit coupling, but for the values that name the coupling", "program": "dft", "known_error": "In our tests on 44 magnetic insulators of 3d metals, HSE06 missed the measured gap, mostly an edge of absorption, by 0.7 eV on average, and was usually too wide."}, "notes": ["Whether the gap is direct is judged in the zone of the magnetic cell, which is twice as large as the crystal's primitive cell and folds its bands.", "HSE06 can open a false gap in a magnetic chalcogenide, pnictide or intermetallic compound of V, Cr, Fe, Co or Ni that is really a metal, or make a real gap far too wide: in one of our tests three times the measured one.", "That is with the moments along c, and is only an estimate, since a magnet's band edges may be other states in the two methods.", "The remaining notes are on the crystal's structure and ground state.", "r²SCAN's large moments can open a gap in a chalcogenide or pnictide of Fe, Co or Ni that is really a metal, as FeSe is, though a real gap may also be over twice as wide.", "r²SCAN+rVV10 can choose the wrong magnetic order, or give one to a crystal that really has none."], "structure": {"cell": {"a": 9.967, "b": 12.558, "c": 6.022}, "sites": [["Rb", "4c", 0, 0.1577, 0.25], ["Fe", "8e", 0.3636, 0, 0], ["Te", "4c", 0, 0.6305, 0.25], ["Te", "8g", 0.2223, 0.881, 0.25]], "relaxed_in": "r²SCAN+rVV10", "starting_structure": "a calculated one from the Materials Project"}, "values": {"band_gap_eV": 1.35, "gap_type": "indirect", "least_direct_gap_eV": 1.45, "band_gap_with_spin_orbit_eV": 1.32}, "ground_state": {"method": "r²SCAN+rVV10", "program": "dft", "energy_above_hull_meV_per_atom": 0, "band_gap_eV": 0.78, "band_gap_with_spin_orbit_eV": 0.75, "magnetic_order": "antiferromagnetic"}, "notes_on_the_results": {"notes": ["The gap with spin–orbit coupling is HSE06's, less the 0.03 eV that the coupling takes from the gap in r²SCAN+rVV10 on this structure."]}, "run_times": {"this_property": ["HSE06 single point with band energies (24 atoms, 12 k-points, bands at 10 k-points, spin-polarised): 2.3 min on 32 vCPUs (AMD EPYC)."]}}